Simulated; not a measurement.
{"series": "Ge vacancy at the dislocations of Ge", "what_changes": "the dislocation", "about": "These values are gathered from the members' own records, and the series may have further members that aren't given here. A pair of members is compared in the methods that have both. The methods disagree on it if two put it in opposite orders, each by more than any stated margin, and it's otherwise too close to tell if one is within that margin. Signs are counted likewise. A percentage is null where the mean size is within the margin. Agreement between methods doesn't show that they're right.", "quantities": [{"quantity": "the binding energy at the best place found, with the Fermi level at mid-gap unless a note says otherwise, in eV (positive for attraction)", "methods_and_checks": ["Plane-wave PAW DFT, on periodic arrays of dislocations 1 to 4 nm apart. r²SCAN relaxed the structures, and the other methods are single points. This kind of calculation missed its small check against measurements. In Si, r²SCAN binds neutral O 44% and neutral B 90% more strongly than measured, and neutral Au 53% more weakly, though measurements average over sites. A weaker check of sites, mostly against images of nitride alloys, passed with 9 of 10: in eight cases in GaN, AlN and diamond (four from one experiment) r²SCAN puts the solute on the observed side of the core, as its size alone would, and in GaN it picks the dislocation that gathers more Al, but not the one that gathers more Mg. Binding energies in other hosts, and the charge levels, are unchecked."], "members": [{"member": "30° Shockley partial", "note": "Its charge is −1 at the core and −2 in the perfect crystal. Its record lists doubts.", "r²SCAN": 1.25, "HSE06": 1.33, "dielectric-dependent r²SCAN hybrid": 1.33}, {"member": "90° Shockley partial (double period)", "note": "Its charge is −1 at the core and −2 in the perfect crystal. Its record lists doubts.", "r²SCAN": 1.47, "HSE06": 1.57, "dielectric-dependent r²SCAN hybrid": 1.55}, {"member": "90° Shockley partial (single period)", "note": "Its charge is −1 at the core and −2 in the perfect crystal. Its record lists doubts.", "r²SCAN": 1.93, "HSE06": 2.05, "dielectric-dependent r²SCAN hybrid": 2.02}, {"member": "Lomer edge dislocation", "note": "Its Fermi level is 12% of the way up the gap. In r²SCAN the clean cell would itself take up charge at that Fermi level, so the neutral line isn't the true reference there. Its record lists other doubts.", "r²SCAN": 1.33, "HSE06": 1.49, "dielectric-dependent r²SCAN hybrid": 1.38}, {"member": "perfect screw dislocation (glide set)", "note": "Its charge is 0 at the core and −2 in the perfect crystal. Its Fermi level is 48% of the way up the gap. In r²SCAN the clean cell would itself take up charge at that Fermi level, so the neutral line isn't the true reference there. Its record lists other doubts.", "r²SCAN": 1.77, "HSE06": 1.9, "dielectric-dependent r²SCAN hybrid": 1.87}], "agreement": {"margin": 0.03, "all methods": {"on_each_member's_sign": {"agree": 5, "disagree": 0}, "on_each_pair's_order": {"agree": 10, "disagree": 0}}, "HSE06 against r²SCAN": {"on_each_member's_sign": {"agree": 5, "disagree": 0}, "on_each_pair's_order": {"agree": 10, "disagree": 0}, "mean_difference": 0.118, "mean_absolute_difference_as_percent_of_the_mean_size": 7.6, "mean_absolute_difference_in_changes_between_members_as_percent_of_their_mean_size": 10.6}, "dielectric-dependent r²SCAN hybrid against r²SCAN": {"on_each_member's_sign": {"agree": 5, "disagree": 0}, "on_each_pair's_order": {"agree": 10, "disagree": 0}, "mean_difference": 0.08, "mean_absolute_difference_as_percent_of_the_mean_size": 5.2, "mean_absolute_difference_in_changes_between_members_as_percent_of_their_mean_size": 6.1}}}]}